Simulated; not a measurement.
{"formula": "La3ZnAl2", "space_group": "P-3m1", "property": "Bader charges", "method": {"name": "r²SCAN, with Bader's analysis of the density", "program": "our DFT code", "known_error": "In our tests on over 100 crystals, our DFT code's and VASP's mean charges of an element differed by 0.01 e in the median, and by about 0.3 e at most, in perchlorates, where our DFT code's match a calculation with all the electrons."}, "notes": ["Sites are numbered by element in the order of the structure's list, and are given only where an element's atoms differ by 0.05 e or more.", "A Bader charge is not an oxidation state: in a salt it's usually smaller, and in an alloy it also counts how the atoms share the space.", "Our own script averages the atoms' charges, and gives any maximum of the density on a bond between two like atoms of a non-metal or metalloid to those atoms.", "Electrons between the atoms, as in an electride, count as an atom's unless the density has a maximum there."], "structure": {"cell": {"a": 5.376, "c": 13.178}, "sites": [["La", "2c", 0, 0, 0.2484], ["La", "2d", "1/3", "2/3", 0.0845], ["La", "2d", "1/3", "2/3", 0.5864], ["Zn", "2d", "1/3", "2/3", 0.8354], ["Al", "1a", 0, 0, 0], ["Al", "1b", 0, 0, 0.5], ["Al", "2d", "1/3", "2/3", 0.3329]], "relaxed_in": "r²SCAN", "starting_structure": "a calculated one from the Alexandria database"}, "values": {"mean_charges_e": {"La": 1.11, "Zn": -0.9, "Al": -1.22}, "charges_of_unlike_sites_e": {"Al1": -1.34, "Al2": -1.06, "Al3": -1.24}, "mean_basin_volumes_Å3": {"La": 25.6, "Zn": 26.1, "Al": 30.9}}, "ground_state": {"method": "r²SCAN", "program": "our DFT code", "energy_above_hull_meV_per_atom": 59, "magnetic_order": "none"}, "run_times": {"this_property": ["Our DFT code, r²SCAN single point with Bader charges (12 atoms, 243 k-points): 21 s on 4 vCPUs (AMD EPYC)."]}}